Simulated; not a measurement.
{"formula": "SrCdB2O5", "space_group": "C2/c", "property": "elastic stiffness", "method": {"name": "r²SCAN, from the stresses under strains of about 1% with the atoms relaxed, at 0 K", "program": "dft", "known_error": "In our tests of r²SCAN on semiconductors and insulators without moments, the bulk modulus was typically 6% from the measured one (167 crystals), and the shear modulus 4%, mostly too high (57)."}, "notes": ["The constants are the independent ones, in Voigt's notation, with x along a and y in the plane of a and b.", "The first three moduli are a polycrystal's, as Hill's means of Reuss's and Voigt's bounds, and they give the sound speeds and the Debye temperature. The hydrostatic bulk modulus is a single crystal's, in the limit of zero pressure. The minimum conductivity is Cahill's estimate of what vibrations alone would carry in the same solid fully disordered, at high temperature, and isn't the crystal's.", "An elastically stable crystal can still have unstable vibrations.", "The remaining notes are on the crystal's structure and ground state.", "The gap in r²SCAN is typically 20 to 30% too narrow, by our tests."], "values": {"bulk_modulus_GPa": 93.7, "shear_modulus_GPa": 37.0, "young_modulus_GPa": 98.0, "poisson_ratio": 0.33, "elastically_stable": true, "elastic_constants_GPa": {"C11": 158, "C12": 76.0, "C13": 68.4, "C22": 138, "C23": 59.1, "C33": 149, "C44": 32.5, "C55": 41.1, "C66": 40.0, "C15": -14.2, "C25": 11.9, "C35": -19.5, "C46": 2.1}, "density_g_per_cm3": 4.68, "hydrostatic_bulk_modulus_GPa": 92.8, "bulk_modulus_bounds_GPa": [92.8, 94.6], "shear_modulus_bounds_GPa": [35.2, 38.8], "universal_anisotropy_index": 0.53, "bulk_over_shear_modulus": 2.53, "young_moduli_along_x_y_z_GPa": [100, 83.0, 103], "linear_compressibilities_along_x_y_z_per_TPa": [2.93, 3.7, 4.16], "longitudinal_sound_speed_km_per_s": 5.52, "transverse_sound_speed_km_per_s": 2.81, "mean_sound_speed_km_per_s": 3.15, "debye_temperature_K": 411, "minimum_lattice_thermal_conductivity_W_per_m_K": 1.2}, "structure": {"cell": {"a": 7.64, "b": 10.175, "c": 11.148, "beta": 99.21}, "sites": [["Sr", "4e", 0, 0.1311, 0.25], ["Sr", "4e", 0, 0.684, 0.25], ["Cd", "8f", 0.1635, 0.4017, 0.4429], ["B", "8f", 0.0928, 0.1361, 0.004], ["B", "8f", 0.228, 0.4035, 0.1688], ["O", "8f", 0.0612, 0.195, 0.4763], ["O", "8f", 0.1122, 0.1155, 0.8809], ["O", "8f", 0.1207, 0.4941, 0.6269], ["O", "8f", 0.2078, 0.3216, 0.2606], ["O", "8f", 0.2185, 0.0961, 0.0963]], "relaxed_in": "r²SCAN", "starting_structure": "a measured one from the Crystallography Open Database"}, "ground_state": {"method": "r²SCAN", "program": "dft", "energy_above_hull_meV_per_atom": 0, "magnetic_order": "none"}, "run_times": {"this_property": ["r²SCAN relaxation in a fixed cell for the elastic constants, 9 runs (36 atoms, 45 k-points): from 15 s (3 steps) to 44 s (7 steps) on 16 vCPUs (AMD EPYC), summing to 4.4 min."]}}